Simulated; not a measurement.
{"formula": "Ce(IO3)2F2", "space_group": "Pna2_1", "property": "orbital make-up of the electronic states", "method": {"name": "r²SCAN, with Löwdin's projections of the states", "program": "our DFT code", "known_error": "In our tests on 61 crystals, our DFT code and VASP agreed within 0.05 eV on a centre and 1 point on a share nine times in ten, but another choice of orbitals often changes a share by 10 to 60% of itself, and typically moves a centre by 0.1 eV, or by 0.3 for an early metal's d and 0.7 for a metal's p."}, "notes": ["Our DFT code projects the states on free atoms' orbitals, made orthogonal by Löwdin's method, and our own script averages over energy, so counts and shares are approximate.", "A shell's centre is the mean energy of the middle 80% of its filled states, over all its element's atoms, and its marks are the means around their 10% and 90% points. Its count includes its share of the bonds, so a formally empty shell has one too.", "What a shell has below the lowest energy that is counted, as in the 2s bands of N, O and F, is left out, so its count can be short.", "Energies are from the valence-band top, and states are counted down to −12 eV. A shell may have gaps between its marks, so its centre is a mean and needn't be a level. Weight in a distant band can pull a mark far out, and the centre too.", "The shares of the highest filled and the lowest empty state are means over any states that are degenerate with them. Those within 0.3 eV can differ, since a flatter band nearby can outweigh that state.", "The rest of the states lies in shells that aren't named, such as most elements' outer s, or in no orbital, as between the atoms. Most metals' empty p shells aren't projected on, so their neighbours' counts and shares take in part of that weight.", "The d shell of Ce is wide enough to take in part of the neighbours' states, so its weight in the filled states can be too high.", "These states are calculated without spin–orbit coupling, which would split Ce 4f and I 5p.", "The remaining notes are on the crystal's structure and ground state.", "The gap in r²SCAN is typically 20 to 30% too narrow, by our tests.", "With spin–orbit coupling a gap in r²SCAN is usually too narrow, so it needn't be nearer the real one than the gap without."], "caution": "The crystal's structure or ground state is in some doubt; see the notes after the results.", "values": {"filled_shells": {"Ce 5d": {"electrons_per_atom": 1.3, "centre_eV": -3.59, "lower_mark_eV": -5.9, "upper_mark_eV": -1.3}, "Ce 4f": {"electrons_per_atom": 0.8, "centre_eV": -1.91, "lower_mark_eV": -4.0, "upper_mark_eV": -0.4}, "I 5p": {"electrons_per_atom": 2.2, "centre_eV": -4.72, "lower_mark_eV": -6.7, "upper_mark_eV": -2.0}, "O 2p": {"electrons_per_atom": 4.8, "centre_eV": -1.97, "lower_mark_eV": -5.2, "upper_mark_eV": -0.4}, "F 2p": {"electrons_per_atom": 5.4, "centre_eV": -2.76, "lower_mark_eV": -4.0, "upper_mark_eV": -1.6}}, "shares_within_0.3_eV_of_the_valence_band_top_percent": {"O 2p": 82, "I 5p": 5, "F 2p": 3, "Ce 4f": 2, "Ce 5d": 1, "the rest": 8}, "shares_within_0.3_eV_of_the_conduction_band_bottom_percent": {"Ce 4f": 94, "O 2p": 3, "F 2p": 2, "the rest": 1}, "shares_of_the_highest_filled_state_percent": {"O 2p": 80, "I 5p": 6, "F 2p": 3, "Ce 4f": 1, "the rest": 10}, "shares_of_the_lowest_empty_state_percent": {"Ce 4f": 98, "O 2p": 1}}, "structure": {"cell": {"a": 8.132, "b": 6.918, "c": 11.896}, "sites": [["Ce", "4a", 0.1816, 0.1197, 0], ["I", "4a", 0.085, 0.6256, 0.1427], ["I", "4a", 0.2017, 0.1616, 0.3277], ["O", "4a", -0.0016, 0.9393, 0.8511], ["O", "4a", 0.0486, 0.8711, 0.0912], ["O", "4a", 0.1269, 0.4534, 0.6398], ["O", "4a", 0.1584, 0.2627, 0.1879], ["O", "4a", 0.169, 0.5208, 0.0163], ["O", "4a", 0.1702, 0.3878, 0.403], ["F", "4a", 0.0717, 0.7662, 0.507], ["F", "4a", 0.1997, 0.2631, 0.8424]], "relaxed_in": "r²SCAN", "starting_structure": "a measured one from the Crystallography Open Database"}, "ground_state": {"method": "r²SCAN", "program": "our DFT code", "energy_above_hull_meV_per_atom": 0, "magnetic_order": "none"}, "notes_on_the_results": {"notes": ["The remaining notes are on the crystal's structure and ground state.", "The ground state's band edges weren't searched for again with spin–orbit coupling, so its gap with that may be too wide."]}, "run_times": {"this_property": ["Our DFT code, r²SCAN single point with density of states (44 atoms, 36 k-points, 280-point k-mesh for the density of states): 3.6 min on 16 vCPUs (AMD EPYC)."]}}